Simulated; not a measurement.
{"formula": "MgSb2O4", "space_group": "P4_2/mbc", "property": "point defect", "of": {"defect": "Pm on Sb's site"}, "method": {"name": "r²SCAN supercell at one k-point, searched from several starting structures in PBEsol, corrected for its size, and set against HSE06's band edges, with the 4f electrons of Pm held in the core, as many as Pm³⁺ has", "program": "VASP 6.6.1, with our DFT code for the band edges and the permittivity, and pydefect 0.10.1 for the correction", "known_error": "This sort of defect wasn't checked systematically, but donors' levels deeper than 0.1 eV were 0.4 eV from measured ones on average, and anion vacancies' 0.6 eV; any level at which the 4f shell of Pm gains or loses an electron is missing, and so is any charge that needs one; formation energies were 0.5 eV off for Schottky and Frenkel pairs, nearly all in halides, and a like calculation of neutral oxygen vacancies was 0.8 eV off."}, "notes": ["Charges from +2 to −2 were calculated, in a supercell of 56 atoms whose images lie 10.4 Å apart. There, at one mean-value k-point, away from Γ, VASP relaxed 14 defect structures with PBEsol, and then, with r²SCAN, the best at each charge that the defect held. A relaxation stops, often at its first step in the second functional, once it is predicted to gain under 4 meV more in the first or 8 meV in the second, and that gain is counted. One that runs out of steps may have up to 50 meV left. The size correction (after Kumagai and Oba) uses a static permittivity of 8.3 to 10.5 by axis.", "The 4f electrons of Pm are held in the core, so any band edge, level or trapping that they would bring is left out.", "O₂ is taken as no richer than at 1000 K and 1 bar, and all else is at 0 K.", "The remaining notes are on the crystal's structure and ground state.", "The gap in r²SCAN is typically 20 to 30% too narrow, by our tests."], "caution": "Some of these results are doubtful; see the notes after them.", "values": {"host_band_gap_eV": 3.42, "stable_charges": [0], "further_charges_may_be_stable": true, "transition_levels": [], "formation_energy_with_fermi_level_at_valence_band_top_eV": {"0": 1.68, "-1": 5.28}, "formation_energy_with_fermi_level_in_mid_gap_eV": 1.68, "growth_for_these_energies": {"favours_the_defect": "most", "chemical_potentials_from_elements_at_0_K_eV": {"Pm": -6.27, "Sb": -0.41}, "in_equilibrium_with": ["solid MgO from the Materials Project", "solid Pm₃Sb₅O₁₂ (structure by analogy)"]}}, "structure": {"cell": {"a": 8.506, "c": 5.957}, "sites": [["Mg", "4d", 0, 0.5, 0.25], ["Sb", "8h", 0.1651, 0.1751, 0], ["O", "8g", 0.1773, 0.6773, 0.25], ["O", "8h", 0.1341, 0.4002, 0]], "relaxed_in": "r²SCAN", "starting_structure": "a calculated one from the Materials Project"}, "ground_state": {"method": "r²SCAN", "program": "our DFT code", "energy_above_hull_meV_per_atom": 0, "magnetic_order": "none"}, "notes_on_the_results": {"notes": ["Aligned by the mean electrostatic potential, HSE06's valence-band top lies 0.44 eV below r²SCAN's, and its conduction-band bottom 0.18 eV above r²SCAN's, whose gap is 2.81 eV with the supercell's settings. These values leave out spin–orbit coupling, which narrows the ground state's gap by 0.02 eV. Unless it is said below, a deep level stays put while those edges move, so its depth changes by that edge's shift.", "No negative state was found to be stable in the gap (though the crossing (0/−1) lies only 0.17 eV inside the conduction band).", "At a charge of 0, it has 3 O at 2.14 to 2.24 Å, where Sb had 3 O at 1.93 to 2.00 Å, and lies 0.3 Å off the site. At a charge of +1 the defect has the localised hole. 29% of its orbital is on one O, with 27% on one Sb and 17% on another O nearby. The first O's bond to Sb, of 1.96 Å, hardly changes, and its 2 bonds to Mg, of 2.06 Å, lengthen by 0.04 Å. The O moves 0.21 Å relative to those neighbours. Another bond of 2.61 Å, between one O and one Sb, shortens by 0.42 Å.", "The following capture's numbers are only for information, and aren't settled, since the energy of one of its two charges isn't. At a charge of +1 the defect can capture an electron from the conduction-band bottom, which frees 2.81 eV. The atoms then move, by 4.3 amu^½ Å in mass-weighted distance, and give 0.86 eV to phonons, so the emission peaks at 1.95 eV. Of that relaxation, 0.25 eV is the correction for the cell's size, mostly for the ions' polarisation beyond it. The motion and its forces are only those within the cell. By the forces that set off that motion, the phonons' mean energy is 53 meV, and so the Huang–Rhys factor is 16. That makes the band 0.50 eV wide at half its height in the cold, and 0.57 eV at 300 K. The two states' parabolas cross 1.1 eV up, which is the classical barrier to capture without light. Any error in HSE06's gap passes into these energies.", "At a charge of +1 no opposite charge draws the hole, and the perfect crystal may trap one about as deeply, as it did in about half of our other such cases. So that charge's energy and levels aren't settled. Whether a charge more positive than 0 is stable isn't known, since that turns on an energy that this method can't give.", "These numbers aren't settled, and are only for information. With the Fermi level at the valence-band top, the formation energy came out at 3.01 eV at a charge of +2, 1.07 eV at +1 and 8.71 eV at −2. A localised carrier's energy is from an orbital of the distorted cell without it, and moves with its band edge from r²SCAN to HSE06. Counted from the valence-band top, the runs put the level (+1/0) at 0.61 eV.", "At a charge of −1, where it isn't stable, the last carriers may be the band's own, which only so small a cell holds near the defect. An electron that might trap itself beside it wasn't sought. Only the nearest neighbours are listed, so longer bonds may be left out. HSE06 often makes so wide a gap too narrow, by a few tenths of an eV or, in the widest, by over 2 eV, so levels may lie further from one edge or both than is given, and one just inside the true gap may be missed. The edges' error also passes into the formation energies of charged states, and of those with a shallow or localised carrier."]}, "run_times": {"this_property": ["Our DFT code, r²SCAN single point (28 atoms, 24 k-points): 15 s on 4 vCPUs (Intel Xeon Platinum 8175M).", "Our DFT code, HSE06 single point (28 atoms, 36 k-points): 1.9 min on 16 vCPUs (AMD EPYC).", "Our DFT code, r²SCAN single point with band energies (28 atoms, 54 k-points, bands at 4 k-points): 14 s on 4 vCPUs (Intel Xeon 6975P-C).", "Our DFT code, r²SCAN DFPT Γ-point phonons, permittivity and Born charges with their ground state (28 atoms, 54 k-points, further k-points of its own for the field's response): 5.7 min on 4 vCPUs (AMD EPYC 9R45).", "pydefect, finite-size charge corrections, 20 runs: 2 to 4 s each on 4 vCPUs, summing to 50 s.", "Its runs, timed or not, include those on the perfect crystal, and any on an element, but not those behind its hull of competing phases."]}}